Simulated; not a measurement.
{"property": "binding energies and charge levels of a defect pair", "host": "α-Al₂O₃", "formula": "Al2O3", "space_group": "R-3c", "defect": "an interstitial H next to an interstitial O", "symbol": "H_i–O_i", "method": "The defects' values and the gaps are calculated by DFT, and not measured. The main ones are the hybrid HSE06's, with PBE0's and r²SCAN's beside them where those were obtained. The program is the DFT code, a plane-wave PAW code, at 420 eV, with one mean-value k-point in each supercell. In every functional the cell is held at r²SCAN's lattice, and the host's sites and the distances between them are r²SCAN's. At each charge r²SCAN relaxed many starts in the small cell (sites, bonds made or broken, spins and random moves), and the best of those in the main cell. HSE06 then relaxed the best few at the charges that might be stable, with further starts where a carrier might settle on one atom. PBE0, whose gap is wider, relaxed HSE06's lowest states again. Charged cells have Kumagai and Oba's correction (Phys. Rev. B 89, 195205), by our own code, with the static permittivity. Band edges are the perfect crystal's in the same functional, a hybrid's from a coarse mesh plus r²SCAN's change to a fine one, and they aren't shifted to the measured gap. As a check of the size, r²SCAN's lowest structures were relaxed again in the large cell. There is no spin–orbit coupling, dispersion term or vibrational energy. Each run's spin is collinear and fixed. Open shells with no net spin were tried only on dangling bonds in a covalent crystal, or where some moments had turned over by themselves. Holes on separate anions were mostly tried only with parallel spins, so their net spin is undecided.", "known_error": "Against 60 measured levels of pairs, most of them in Si and none a deep one in an oxide, this method's HSE06 missed by 0.09 eV on average and by at most 0.42, so close levels or spins may be in the wrong order, and 14 of the 60 came out metastable or at or beyond a band's edge. Against 18 measured binding energies HSE06 missed by 0.21 eV on average and by at most 0.74, nearly always binding too strongly. Other functionals' values weren't checked against measurements. Levels in wide-gap oxides and nitrides are probably less sure, since they move with the share of exact exchange. The large cell moved about 95% of r²SCAN's levels and bindings by 0.09 eV or less, though it tends to move a layered host's further. Searching 61 defects again, with three times the random moves, found a lower state in HSE06 for 5 of them, by 0.2 to 0.5 eV, and at 7 of 183 stable charges.", "definitions": "The two parts are nearest neighbours of their kinds of site, and an interstitial lies beside its partner or on an atom beside it. A binding energy is the separate parts' energy less the pair's, so it's positive where they attract. At a fixed charge the parts share it in the cheapest way that their counted states allow, which may leave a hole (h⁺) or an electron (e⁻) to the crystal. At a given Fermi level each has its own stable charge, and electrons come and go at that level. A neutral defect is the lowest of its neutral state and its charged ones with their carriers given to the crystal, at the band's edge or self-trapped. Each charge has the lowest sites, shape and spin that were found for it, so a level may join states on unlike sites. Levels are thermodynamic. Stable charges, structures and unlabelled values are HSE06's. A level at or just beyond an edge is of a localised state, and may lie inside the real gap, above all where HSE06's is too narrow. Another functional's values are for the same charges, from its own valence band, and may lie outside its own gap. They're left out where no such state was obtained in it, or its lowest isn't counted. A state isn't counted if a carrier has over 30% of its weight spread on the far half of the atoms, so shallow, hydrogen-like levels are missing, and such a donor or acceptor shows as charged across the gap. Nor is one in which the host breaks down at an extreme charge, by joining its anions with more holes than the parts bring or by further atoms leaving their sites, though most that have a milder charge's shape do count, as do most pairs with v_O at +2. Such states weren't searched in full. A state's energy is its cell's less the perfect cell's, with its electrons exchanged at the valence band's top and no reservoir for its atoms. Its nearest atoms are in Å from its middle. An atom's moment is the spin in its share of the cell, which can be a neighbour's dangling bond's. A small v is a vacancy.", "notes_with_values_in_HSE06_unless_they_name_another_method": ["Some of these results are doubtful; see the notes after them."], "band_gap_eV": {"HSE06": 8.11, "PBE0": 8.86, "r2SCAN": 7.14}, "binding_energies": {"at_fixed_charge": [{"reaction": "H_i(+1) + O_i(+2) → H_i–O_i(+3)", "doubt": "Undecided, since in HSE06 it would move by +0.6 eV with the rearranged states that aren't counted.", "binding_eV": {"HSE06": -0.2, "PBE0": -0.19}}, {"reaction": "H_i(+1) + O_i(+1) → H_i–O_i(+2)", "binding_eV": {"HSE06": -0.15, "PBE0": -0.15, "r2SCAN": -0.14, "r2SCAN_in_the_large_cell": -0.12}}, {"reaction": "H_i(+1) + O_i(0) → H_i–O_i(+1)", "binding_eV": {"HSE06": 0.38, "PBE0": 0.38, "r2SCAN": 0.38, "r2SCAN_in_the_large_cell": 0.39}}, {"reaction": "H_i(+1) + O_i(-2) → H_i–O_i(-1)", "binding_eV": {"HSE06": 1.84, "PBE0": 1.83, "r2SCAN": 1.86, "r2SCAN_in_the_large_cell": 1.87}}, {"reaction": "H_i(-1) + O_i(-2) → H_i–O_i(-3)", "binding_eV": {"HSE06": -0.25, "PBE0": -0.25, "r2SCAN": -0.24, "r2SCAN_in_the_large_cell": -0.23}}], "by_fermi_level_in_HSE06": [{"fermi_level": "the valence band's top", "reaction": "H_i(+1) + O_i(+2) → H_i–O_i(+3)", "doubt": "Undecided, since in HSE06 it would move by +0.6 eV with the rearranged states that aren't counted.", "binding_eV": {"HSE06": -0.2}}, {"fermi_level": "mid-gap", "reaction": "H_i(+1) + O_i(0) + 2 e⁻ → H_i–O_i(-1)", "binding_eV": {"HSE06": 1.42}}, {"fermi_level": "the conduction band's bottom", "reaction": "H_i(-1) + O_i(-2) → H_i–O_i(-3)", "binding_eV": {"HSE06": -0.25}}], "between_neutral_defects_in_HSE06": {"binding_eV": {"HSE06": 2.75}, "with_their_carriers_in_the_crystal": []}}, "stable_charges_in_HSE06": [3, 2, 1, -1, -3], "charge_transition_levels": [{"transition": "(+3/+2)", "above_valence_band_eV": {"HSE06": 0.05, "PBE0": 0.43}, "below_conduction_band_in_HSE06_eV": 8.06}, {"transition": "(+2/+1)", "above_valence_band_eV": {"HSE06": 0.69, "PBE0": 1.08, "r2SCAN": 0.03, "r2SCAN_in_the_large_cell": 0.05}, "below_conduction_band_in_HSE06_eV": 7.41}, {"transition": "(+1/-1)", "above_valence_band_eV": {"HSE06": 3.53, "PBE0": 3.91, "r2SCAN": 2.7, "r2SCAN_in_the_large_cell": 2.7}, "below_conduction_band_in_HSE06_eV": 4.57}, {"transition": "(-1/-3)", "above_valence_band_eV": {"HSE06": 6.53, "PBE0": 6.91, "r2SCAN": 5.69, "r2SCAN_in_the_large_cell": 5.69}, "below_conduction_band_in_HSE06_eV": 1.57}], "levels_of_metastable_charges_between": [{"transition": "(+1/0)", "above_valence_band_eV": {"HSE06": 3.69, "r2SCAN": 2.73}, "below_conduction_band_in_HSE06_eV": 4.41}, {"transition": "(0/-1)", "above_valence_band_eV": {"HSE06": 3.37, "r2SCAN": 2.67}, "below_conduction_band_in_HSE06_eV": 4.74}, {"transition": "(-1/-2)", "above_valence_band_eV": {"HSE06": 7.89, "r2SCAN": 6.94}, "below_conduction_band_in_HSE06_eV": 0.22}, {"transition": "(-2/-3)", "above_valence_band_eV": {"HSE06": 5.17, "r2SCAN": 4.45}, "below_conduction_band_in_HSE06_eV": 2.93}], "parts_alone": {"H_i": {"stable_charges_in_HSE06": [1, -1], "charge_transition_levels": [{"transition": "(+1/-1)", "above_valence_band_eV": {"HSE06": 5.49, "PBE0": 5.87, "r2SCAN": 4.64, "r2SCAN_in_the_large_cell": 4.64}, "below_conduction_band_in_HSE06_eV": 2.62}], "levels_of_metastable_charges_between": [{"transition": "(+1/0)", "above_valence_band_eV": {"HSE06": 6.06, "PBE0": 6.45, "r2SCAN": 5.1, "r2SCAN_in_the_large_cell": 5.1}, "below_conduction_band_in_HSE06_eV": 2.04}, {"transition": "(0/-1)", "above_valence_band_eV": {"HSE06": 4.91, "PBE0": 5.3, "r2SCAN": 4.18, "r2SCAN_in_the_large_cell": 4.17}, "below_conduction_band_in_HSE06_eV": 3.19}]}, "O_i": {"stable_charges_in_HSE06": [2, 1, 0, -2], "charge_transition_levels": [{"transition": "(+2/+1)", "above_valence_band_eV": {"HSE06": 0.1, "PBE0": 0.47, "r2SCAN": -0.36, "r2SCAN_in_the_large_cell": -0.35}, "below_conduction_band_in_HSE06_eV": 8.01}, {"transition": "(+1/0)", "above_valence_band_eV": {"HSE06": 1.23, "PBE0": 1.6, "r2SCAN": 0.55, "r2SCAN_in_the_large_cell": 0.56}, "below_conduction_band_in_HSE06_eV": 6.88}, {"transition": "(0/-2)", "above_valence_band_eV": {"HSE06": 4.26, "PBE0": 4.64, "r2SCAN": 3.44, "r2SCAN_in_the_large_cell": 3.44}, "below_conduction_band_in_HSE06_eV": 3.84}], "levels_of_metastable_charges_between": [{"transition": "(0/-1)", "above_valence_band_eV": {"HSE06": 4.68, "PBE0": 5.07, "r2SCAN": 3.72, "r2SCAN_in_the_large_cell": 3.72}, "below_conduction_band_in_HSE06_eV": 3.42}, {"transition": "(-1/-2)", "above_valence_band_eV": {"HSE06": 3.84, "PBE0": 4.22, "r2SCAN": 3.16, "r2SCAN_in_the_large_cell": 3.16}, "below_conduction_band_in_HSE06_eV": 4.27}]}}, "states": [{"method": "HSE06", "charge": 3, "stable_for_fermi_levels_eV": [0.0, 0.05], "net_spin_μB": 0, "structure": "One H lies between the sites, with 1 O at 0.99 Å. One O lies between the sites, with 2 O at 1.39 to 1.43 Å and 1 Al at 2.00 Å. Those two atoms are 3.29 Å apart. Of the host's other atoms, these have drawn apart: Al–O from 1.97 to 2.67 Å.", "energy_eV": {"HSE06": -579.984}, "of_which_Kumagai_Oba_correction_eV": 1.712, "nearest_atoms": ["H -0.05 -1.19 -1.14", "O 0.05 1.19 1.14", "O -0.07 -0.50 -0.42", "O -1.16 1.06 1.82", "O -0.08 2.17 0.11", "O -0.90 -1.75 -2.40", "Al 0.99 1.08 2.90", "Al -1.79 -0.26 -1.69", "Al 0.82 -1.77 0.70", "O 0.00 -3.15 -0.24", "O 1.50 -0.21 -2.47", "O 1.75 2.52 1.99", "O 1.52 -0.45 1.97", "Al 0.83 0.99 -1.25", "Al 0.76 -1.70 -3.33", "Al -1.95 2.47 0.61", "Al -1.67 -3.09 -1.11", "Al -1.83 -0.51 1.02", "O -2.42 -1.58 -0.30"], "next_state_found": {"method": "HSE06", "higher_by_eV": {"HSE06": 0.54}, "net_spin_μB": 2, "structure": "One H lies between the sites, with 1 O at 1.00 Å. One O lies between the sites, with 1 O at 1.31 Å and 1 Al at 1.87 Å. Those two atoms are 3.92 Å apart. Of the host's other atoms, these have drawn apart: Al–O from 1.86 to 2.45 Å. Its largest moments, in μB, are 0.66 on O, 0.64 on O, 0.32 on O and 0.13 on O."}}, {"method": "HSE06", "charge": 2, "stable_for_fermi_levels_eV": [0.05, 0.69], "net_spin_μB": 1, "structure": "One H lies between the sites, with 1 O at 0.99 Å. One O lies between the sites, with 1 O at 1.32 Å and 1 Al at 1.80 Å. Those two atoms are 3.35 Å apart. Of the host's other atoms, these have drawn apart: O–Al from 1.86 to 2.50 Å. Its largest moments, in μB, are 0.54 on O, 0.24 on O and 0.12 on O.", "energy_eV": {"HSE06": -579.938}, "of_which_Kumagai_Oba_correction_eV": 0.828, "nearest_atoms": ["H 0.04 -1.03 -1.32", "O -0.04 1.03 1.32", "O -0.06 -0.39 -0.58", "O -1.27 1.10 1.79", "O -0.89 -1.68 -2.57", "Al 1.04 1.16 2.76", "Al -1.75 -0.19 -1.87", "Al 0.83 -1.70 0.53", "O 1.48 -0.12 -2.61", "O 1.58 -0.41 1.82", "O 0.01 -3.08 -0.42", "O -0.03 2.60 -0.42", "Al 0.79 1.20 -1.33", "Al -1.84 -0.42 0.83", "Al 0.76 -1.61 -3.49", "O 1.76 2.56 1.79", "Al -1.74 2.59 0.32", "O 2.40 -1.51 -0.41"], "next_state_found": {"method": "HSE06", "higher_by_eV": {"HSE06": 0.13}, "net_spin_μB": 1, "structure": "One H lies between the sites, with 1 O at 0.97 Å. One O lies 0.90 Å from a 4-fold site of O, with 1 O at 1.36 Å and 2 Al at 1.84 to 1.86 Å. Those two atoms are 2.33 Å apart. Of the host's other atoms, these have drawn apart: Al–O from 1.97 to 2.59 Å, O–Al from 1.97 to 2.72 Å, Al–O from 1.97 to 2.66 Å and Al–O from 1.97 to 2.71 Å. Its largest moments, in μB, are 0.54 on O and 0.28 on O."}}, {"method": "HSE06", "charge": 1, "stable_for_fermi_levels_eV": [0.69, 3.53], "net_spin_μB": 0, "structure": "One H lies between the sites, with 1 O at 1.04 Å. One O lies 0.74 Å from a 4-fold site of O, with 1 H at 1.36 Å, 1 O at 1.42 Å and 2 Al at 1.86 to 2.00 Å. Those two atoms are 1.36 Å apart.", "energy_eV": {"HSE06": -579.244}, "of_which_Kumagai_Oba_correction_eV": 0.254, "nearest_atoms": ["O 0.47 0.12 -0.48", "H -0.47 -0.12 0.48", "O -1.07 -0.46 1.25", "O 0.51 -1.02 -1.32", "Al -0.36 1.08 -1.84", "Al 2.14 -0.40 0.48", "Al -0.26 1.04 2.23", "Al -0.33 -2.13 -0.14", "O 1.39 1.08 1.35", "O -1.97 0.83 -0.95", "Al -2.76 -0.44 0.36", "O 1.12 -1.81 1.19", "O 0.44 2.50 -0.94", "O 2.79 0.78 -0.91", "Al 2.13 -0.52 -2.32", "O -1.96 -1.74 -0.89"], "next_state_found": {"method": "HSE06", "higher_by_eV": {"HSE06": 0.07}, "net_spin_μB": 0, "structure": "One H lies between the sites, with 1 O at 0.98 Å. One O lies 0.93 Å from a 4-fold site of O, with 1 O at 1.40 Å and 2 Al at 1.77 to 1.93 Å. Those two atoms are 3.29 Å apart. Of the host's other atoms, these have drawn apart: O–Al from 1.86 to 2.57 Å."}}, {"method": "HSE06", "charge": 0, "stable_for_fermi_levels_eV": null, "net_spin_μB": 1, "structure": "One H lies between the sites, with 1 O at 1.00 Å. One O lies 0.99 Å from a 4-fold site of O, with 1 H at 1.00 Å, 2 Al at 1.83 to 1.95 Å and 3 O at 1.86 to 2.32 Å. Those two atoms are 1.00 Å apart. Of the host's other atoms, these have drawn apart: Al–O from 1.97 to 2.66 Å. Its largest moments, in μB, are 0.59 on O and 0.34 on O.", "energy_eV": {"HSE06": -575.552}, "of_which_Kumagai_Oba_correction_eV": 0}, {"method": "HSE06", "charge": -1, "stable_for_fermi_levels_eV": [3.53, 6.53], "net_spin_μB": 0, "structure": "One O lies between the sites, with 4 Al at 1.82 to 1.99 Å and 3 O at 2.07 to 2.23 Å. One H lies between the sites, with 1 O at 0.99 Å. Those two atoms are 2.82 Å apart. Of the host's other atoms, these have drawn apart: Al–O from 1.97 to 2.80 Å.", "energy_eV": {"HSE06": -572.182}, "of_which_Kumagai_Oba_correction_eV": 0.063, "nearest_atoms": ["O 0.30 -0.57 -1.25", "H -0.30 0.57 1.25", "O 0.37 0.48 0.53", "O -1.17 0.04 2.20", "Al -0.19 -1.34 0.32", "Al 2.06 -0.07 -1.63", "Al -0.21 -1.22 -2.94", "Al -0.30 1.50 3.00", "Al -0.29 1.31 -1.04", "O 1.61 -1.61 -2.58", "O 1.42 1.61 2.17", "O -1.29 0.28 -2.57", "O -1.98 1.29 -0.19", "Al 2.07 0.12 1.25", "O 1.15 1.42 -2.35", "Al -2.70 0.03 1.16", "O 1.14 -1.32 1.97", "O -1.21 2.79 2.02", "O 0.49 -2.92 -0.22"], "next_state_found": {"method": "HSE06", "higher_by_eV": {"HSE06": 0.08}, "net_spin_μB": 0, "structure": "One O lies between the sites, with 4 Al at 1.81 to 2.07 Å and 3 O at 2.17 to 2.28 Å. One H lies between the sites, with 1 O at 0.99 Å. One O lies between the sites, with 4 Al at 1.88 to 1.93 Å and 4 O at 2.17 to 2.38 Å. A 4-fold site of O is empty, 1.06 Å from the O, 4.17 Å from the H and 1.20 Å from the O. Of the host's other atoms, these have drawn apart: O–Al from 1.97 to 2.63 Å."}}, {"method": "HSE06", "charge": -2, "stable_for_fermi_levels_eV": null, "net_spin_μB": 1, "structure": "One O lies between the sites, with 4 Al at 1.86 to 1.95 Å and 4 O at 2.15 to 2.42 Å. One H lies between the sites, with 2 Al at 1.85 to 1.94 Å and 6 O at 1.96 to 2.12 Å. One O lies between the sites, with 4 Al at 1.86 to 1.95 Å and 3 O at 2.15 to 2.28 Å. A 4-fold site of O is empty, 1.11 Å from the O, 3.55 Å from the H and 1.12 Å from the O. Its largest moments, in μB, are 0.63 on H.", "energy_eV": {"HSE06": -564.293}, "of_which_Kumagai_Oba_correction_eV": 0.41}, {"method": "HSE06", "charge": -3, "stable_for_fermi_levels_eV": [6.53, 8.11], "net_spin_μB": 0, "structure": "One O lies between the sites, with 4 Al at 1.86 to 1.96 Å and 3 O at 2.16 to 2.28 Å. One H lies between the sites, with 2 Al at 1.64 to 1.69 Å. One O lies between the sites, with 4 Al at 1.86 to 1.92 Å and 4 O at 2.16 to 2.41 Å. A 4-fold site of O is empty, 1.10 Å from the O, 4.11 Å from the H and 1.15 Å from the O.", "energy_eV": {"HSE06": -559.12}, "of_which_Kumagai_Oba_correction_eV": 1.005, "nearest_atoms": ["O -1.29 0.48 1.20", "H 2.39 -2.02 -0.79", "O -0.42 1.04 -0.69", "Al 2.39 -2.09 0.85", "Al -0.01 1.85 0.94", "Al -2.23 0.59 -0.40", "Al 2.44 -2.10 -2.48", "Al -0.02 -0.79 1.70", "Al 0.07 -0.71 -1.11", "Al -0.03 1.82 -2.40", "Al -2.16 0.58 2.95", "O 1.33 -0.57 0.34", "O 0.64 -2.26 -1.95", "O 3.35 -0.56 -1.99", "O 4.21 -2.04 0.33", "O 1.62 -3.72 0.32", "O 3.39 -3.60 -1.92", "O -1.61 -1.15 2.63", "O 1.21 0.47 -2.05", "O -1.82 2.07 -2.14", "O -1.46 2.23 2.65", "O -1.65 -0.66 -1.88", "O 0.77 0.75 2.48", "O -0.72 -1.99 0.29", "O -3.29 -0.82 0.29", "O -0.90 3.37 0.29"], "next_state_found": {"method": "HSE06", "higher_by_eV": {"HSE06": 0.06}, "net_spin_μB": 0, "structure": "One O lies between the sites, with 4 Al at 1.84 to 1.97 Å and 3 O at 2.17 to 2.29 Å. One H lies between the sites, with 2 Al at 1.59 to 1.65 Å. One O lies between the sites, with 4 Al at 1.87 to 1.97 Å and 4 O at 2.17 to 2.42 Å. A 4-fold site of O is empty, 1.08 Å from the O, 3.58 Å from the H and 1.16 Å from the O."}}], "search": {"charges_tried": [-5, -4, -3, -2, -1, 0, 1, 2, 3], "r2SCAN_relaxations_in_the_small_cell": 586, "r2SCAN_relaxations_in_the_main_cell": 71, "HSE06_relaxations": 43}, "host_crystal": {"lattice": "relaxed in r²SCAN", "primitive_cell_Å": ["-4.7587 0.0000 0.0000", "2.3794 -4.1212 0.0000", "-2.3794 1.3737 4.3315"], "atoms_Å": ["Al -4.7587 0.0000 1.9243", "Al 0.0000 -2.7474 2.4072", "Al -2.3794 -1.3737 0.2415", "Al -2.3794 -1.3737 4.0901", "O -3.3008 0.0000 3.2487", "O -1.4579 -2.7474 1.0829", "O -3.1083 -2.8586 3.2487", "O -1.6504 0.1112 1.0829", "O -0.7289 -1.2626 3.2487", "O -4.0298 -1.4849 1.0829"], "static_permittivity_in_r2SCAN_xx_yy_zz": [9.3, 9.3, 11.3], "supercells": {"small": {"atoms": 80, "nearest_image_Å": 9.5}, "main": {"atoms": 190, "nearest_image_Å": 12.7, "matrix": [[-2, -3, -1], [0, 2, -1], [3, 0, -1]], "k_point": [0.23, -0.23, -0.25]}, "large": {"atoms": 380, "nearest_image_Å": 16.1}}}, "notes_on_the_results": {"notes_with_values_in_HSE06_unless_they_name_another_method": ["H_i–O_i(-3) has more of the host's atoms off their sites than at -1, so its further carriers may be held by the rearranged host as much as by the defect.", "H_i–O_i(+3) has a state in which atoms of the host have joined or left their sites to take the further holes, which isn't counted. It would lie under the less positive charges for a Fermi level below 0.81 eV. The state that is given lies 0.87 eV above it.", "O_i(+2) has another spin within 0.1 eV, so its spin is undecided.", "O_i(+2) has a state in which atoms of the host have joined or left their sites to take the further holes, which isn't counted. It would lie under the less positive charges for a Fermi level below 0.34 eV. The state that is given lies 0.24 eV above it."]}, "run_times": ["search of many r²SCAN relaxations, four at a time, in the small cell, 14 runs (81 to 82 atoms): 581 to 1,389 s each on 16 vCPUs (AMD EPYC).", "r²SCAN relaxation, in the main cell, 72 runs: 32 to 273 s each on 8 vCPUs (AMD EPYC, Intel Xeon).", "HSE06 band edges, in the primitive cell (10 atoms): 9 s on 32 vCPUs (AMD EPYC).", "r²SCAN band edges, in the primitive cell, 2 runs (10 atoms): 8 to 29 s each on 32 vCPUs (AMD EPYC).", "HSE06 relaxation, in the main cell, 44 runs: 5 to 21 s each on one H100.", "r²SCAN relaxation, in the large cell: 32 s on 32 vCPUs (AMD EPYC).", "r²SCAN relaxation, in the large cell, 5 runs: 5 to 10 s each on one H100.", "PBE0 relaxation, in the main cell, 6 runs: 5 to 9 s each on one H100.", "PBE0 band edges, in the primitive cell (10 atoms): 10 s on 32 vCPUs (AMD EPYC)."]}